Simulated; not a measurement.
{"formula": "CaCo2GeAs", "space_group": "I4mm", "property": "plasma frequency and Fermi velocity", "method": {"name": "r²SCAN", "program": "The DFT code and BoltzTraP2 26.3.1", "known_error": "In our tests on 28 metals, its plasma frequencies missed the measured ones by 13% in the median and were mostly too high, most of all in the magnets Fe and FeSn, at 1.7 and 2.6 times the measured."}, "notes": ["BoltzTraP2 interpolated the bands from 558 irreducible k-points. The sums over the Fermi surface are at 300 K, without spin–orbit coupling, averaged over magnetic domains. The plasma frequency is Drude's, unscreened. All electrons are taken to have one mean free path λ, which isn't calculated. Correlations that make electrons heavier are left out.", "These are the figures of the magnetic order that is given, and can change much with that order.", "The remaining notes are on the crystal's structure and ground state.", "r²SCAN puts the magnetic metals Cr, Fe and Co too low in energy beside many of their compounds, so one that has been made can seem unstable, most of all where that element is among its competing phases.", "r²SCAN can give a metal moments that are too large, or that the real one lacks, and can choose the wrong order."], "caution": "The crystal's structure or ground state is in some doubt; see the notes after the results.", "structure": {"cell": {"a": 3.982, "c": 10.182}, "sites": [["Ca", "2a", 0, 0, 0], ["Co", "4b", 0, 0.5, 0.2485], ["Ge", "2a", 0, 0, 0.3655], ["As", "2a", 0, 0, 0.6324]], "relaxed_in": "r²SCAN", "starting_structure": "a calculated one from the Open Quantum Materials Database"}, "values": {"plasma_frequency_eV": 3.08, "rms_fermi_velocity_1e5_m_per_s": 3.49, "resistivity_times_mean_free_path_1e-16_ohm_m2": 19.2, "lowest_plasma_frequency_eV": 2.95, "highest_plasma_frequency_eV": 3.32, "resistivity_times_mean_free_path_along_best_axis_1e-16_ohm_m2": 18.2, "resistivity_times_mean_free_path_along_worst_axis_1e-16_ohm_m2": 19.8}, "ground_state": {"method": "r²SCAN", "program": "dft", "energy_above_hull_meV_per_atom": 48, "magnetic_order": "antiferromagnetic"}, "notes_on_the_results": {"notes": ["The plasma frequency is 2.95 eV in the ab plane and 3.32 along c, with a root mean square of 3.08. On their own k-mesh, these sums have 0.48 states per eV and atom at the Fermi level.", "The resistivity times λ is 19.8 × 10⁻¹⁶ Ω m² in the ab plane and 18.2 along c, with a harmonic mean of 19.2.", "The remaining notes are on the crystal's structure and ground state.", "In its magnetic order, a distortion strains the crystal by up to 1.3%, which is averaged out in the structure that is given."]}, "run_times": {"this_property": ["r²SCAN single point with band energies, 5 runs (10 atoms, 600 k-points, spin-polarised): from 32 s (bands at 98 k-points) to 75 s (bands at 558 k-points) on 16 vCPUs (AMD EPYC), summing to 4.8 min.", "BoltzTraP2, band interpolation and Boltzmann transport, 3 runs (10 atoms, 12 bands): from 4 s (98 irreducible k-points) to 7 s (558 irreducible k-points) on 4 vCPUs (AMD EPYC), summing to 16 s.", "Together these used 78 vCPU-minutes."]}}